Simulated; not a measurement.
{"material": "amorphous La₅₉Si₄₁ oxide", "nominal_atomic_percent": {"La": 21.81, "O": 63.03, "Si": 15.16}, "how_its_cells_were_made": "The learned potential PET-MAD-S 1.6 cooled 6 melts of about 100 atoms (starting temperature 4000 to 4500 K) at 88 to 98 K/ps, with its pressure corrected to DFT's, to 45% of their starting temperature, and then to 300 K in a few ps. VASP, in r²SCAN+rVV10 without spin, then relaxed each glass's atoms and volume at 0 K. Springs kept the hot anions from pairing. So fast a quench leaves more disorder than a real glass has, and the composition may really crystallise or unmix.", "cell": "Number 2 of 6. One cell's values scatter about the glass's.", "atoms_in_the_cell": {"La": 22, "O": 63, "Si": 15}, "structure": {"method": "A learned potential's quench, last relaxed in r²SCAN+rVV10 by our DFT code.", "cubic_cell_side_angstrom": 11.444, "positions_angstrom": {"La": [[0.09, 5.48, 3.95], [7.2, 9.35, 6.1], [8.43, 5.34, 1.41], [3.12, 7.17, 0.29], [5.34, 7.0, 3.99], [3.75, 3.23, 9.58], [0.2, 2.97, 6.95], [10.94, 9.11, 1.22], [3.64, 0.57, 1.07], [9.11, 8.95, 9.17], [9.14, 0.48, 11.26], [10.87, 9.28, 5.7], [1.24, 6.54, 7.77], [7.56, 1.43, 7.82], [0.56, 0.55, 3.11], [0.65, 3.56, 11.39], [4.14, 10.76, 8.07], [4.8, 4.9, 6.78], [5.47, 0.43, 4.71], [6.53, 9.08, 0.98], [8.6, 5.89, 6.64], [4.52, 4.19, 1.86]], "O": [[3.22, 8.52, 3.73], [10.32, 11.16, 1.74], [11.23, 4.08, 9.1], [10.23, 6.52, 8.77], [11.01, 9.8, 10.41], [8.55, 9.34, 0.09], [9.97, 7.23, 2.28], [1.45, 11.18, 0.68], [1.72, 10.82, 9.51], [11.38, 2.43, 1.81], [8.03, 0.27, 5.33], [7.15, 6.65, 9.19], [5.08, 2.42, 0.25], [5.61, 9.58, 3.39], [10.77, 0.13, 5.24], [11.32, 5.16, 6.29], [2.76, 4.9, 8.19], [3.51, 11.15, 3.28], [5.94, 2.37, 3.81], [10.29, 5.24, 11.2], [8.56, 4.53, 9.22], [4.7, 2.49, 7.33], [7.13, 3.97, 5.73], [6.76, 5.05, 11.28], [0.77, 2.8, 4.49], [3.09, 3.08, 5.43], [2.74, 8.69, 7.61], [0.77, 9.64, 3.42], [3.47, 0.49, 6.06], [4.8, 7.18, 8.09], [3.54, 6.73, 5.92], [9.52, 2.14, 6.39], [7.31, 1.78, 10.19], [4.99, 4.7, 4.41], [5.25, 7.95, 10.62], [6.95, 4.59, 2.96], [9.04, 9.09, 4.13], [1.55, 8.08, 10.08], [2.84, 4.68, 0.03], [11.26, 1.28, 10.45], [9.32, 6.52, 4.59], [6.24, 0.05, 0.56], [7.45, 7.45, 2.71], [0.96, 7.56, 4.87], [9.58, 1.75, 3.66], [0.12, 9.05, 8.02], [3.97, 9.47, 1.32], [2.85, 2.23, 2.78], [8.75, 11.21, 8.8], [6.56, 9.11, 8.59], [2.3, 4.68, 3.37], [4.86, 0.71, 9.85], [1.42, 7.44, 2.15], [6.04, 11.4, 6.97], [2.2, 2.01, 7.8], [2.28, 1.73, 10.79], [4.83, 9.1, 6.15], [8.85, 2.59, 1.13], [9.9, 4.25, 2.86], [4.64, 6.45, 1.82], [9.05, 8.33, 6.89], [5.93, 4.31, 8.85], [6.69, 6.92, 5.9]], "Si": [[3.33, 1.99, 6.64], [6.41, 3.85, 4.29], [9.86, 2.71, 2.37], [7.05, 5.05, 9.72], [5.99, 1.26, 10.92], [1.19, 0.47, 10.68], [2.27, 3.19, 3.98], [8.9, 7.63, 3.47], [5.91, 7.76, 9.16], [4.04, 9.68, 2.93], [0.82, 9.39, 9.44], [9.42, 1.07, 5.15], [1.61, 8.25, 3.54], [3.95, 7.96, 6.86], [10.08, 5.14, 9.59]]}}, "density": {"method": "The volume that VASP's r²SCAN+rVV10 gave after the learned potential's quench.", "known_error": "It was 4% from the measured density (root mean square) in 45 oxide glasses and dense films.", "g_per_cm3": 4.97}, "thermal_conductivity": {"method": "Calculated by the harmonic theory of Allen and Feldman, in r²SCAN+rVV10 without spin, by our plane-wave PAW DFT code. That relaxed the cell's atoms again at its volume, to 0.003 eV/Å, and found its force constants by perturbation theory, at 500 eV and Γ. They were interpolated to 4×4×4 wavevectors, with the long-ranged forces of the Born charges. A mode's diffusivity sums its couplings to the others by the heat flux, and we gave that sum's delta function a Gaussian's standard deviation of 1 meV, which is four spacings of the lower half of the modes. The modes have Bose–Einstein statistics, and the structure is frozen at every temperature. Anharmonicity, the long free paths of sound waves, any electrons' heat and a film's interfaces are left out.", "known_error": "It usually reads low, and it failed its check on films. For about 55 bulk oxide glasses at room temperature, it gave a median 0.8 of the measured value, and 0.65 to 1.1 for eight in ten. About a quarter of those were measured as diffusivities, which we multiplied by our own heat capacities. For 19 oxide and nitride films the median was 0.8 too, but that range was 0.5 to 1.6, and it predicted the changes between one laboratory's films no better than assuming none. In–Zn and In–Ga–Zn oxides read 0.45 to 0.75, and no oxide of Hf or Zr could be checked. Other temperatures are nearly unchecked, and the cold values can be much lower still, as Si₃N₄'s was at 100 K.", "at_300_k_w_per_m_k": 0.594, "along_x_y_and_z_at_300_k_w_per_m_k": [0.617, 0.572, 0.593], "by_temperature_w_per_m_k": {"100 K": 0.35, "150 K": 0.449, "200 K": 0.515, "250 K": 0.561, "300 K": 0.594, "400 K": 0.637, "500 K": 0.662, "600 K": 0.677}}, "dielectric_response": {"method": "Perturbation theory in r²SCAN+rVV10 by our DFT code, on a shifted 2×2×2 mesh, with the ions' part from the harmonic modes at Γ. One soft mode can dominate that part in a cell.", "known_error": "These weren't themselves checked against measurements. In 356 oxide cells both constants were a median 2% above those of a method in VASP, whose static constant erred by about 25% against measured oxides. That one was 1.6 to 1.8 times too high for five of nine films with much La or Zr, and only 0.4 to 0.6 of the four highest measured constants, those of Nb₂O₅, SrTa₂O₆, LaLuO₃ and a bismuth borate.", "electronic_dielectric_constant": 3.45, "static_dielectric_constant": 17.0, "mean_born_charges_e": {"La": 4.01, "O": -2.14, "Si": 3.12}}, "run_times": ["r²SCAN+rVV10 relaxation, perturbation theory with a field and Allen–Feldman sums in our DFT code (100 atoms): 593 s on 16 vCPUs (AMD EPYC)."]}